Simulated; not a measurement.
{"formula": "SnP2O6", "space_group": "Cc", "property": "Bader charges", "method": {"name": "r²SCAN, with Bader's analysis of the density", "program": "our DFT code", "known_error": "In our tests on over 100 crystals, our DFT code's and VASP's mean charges of an element differed by 0.01 e in the median, and by about 0.3 e at most, in perchlorates, where our DFT code's match a calculation with all the electrons."}, "notes": ["Sites are numbered by element in the order of the structure's list, and are given only where an element's atoms differ by 0.05 e or more.", "A Bader charge is not an oxidation state: in a salt it's usually smaller, and in an alloy it also counts how the atoms share the space.", "Our own script averages the atoms' charges, and gives any maximum of the density on a bond between two like atoms of a non-metal or metalloid to those atoms.", "The values leave out spin–orbit coupling.", "The remaining notes are on the crystal's structure and ground state.", "The gap in r²SCAN is typically 20 to 30% too narrow, by our tests."], "caution": "The crystal's structure or ground state is in some doubt; see the notes after the results.", "structure": {"cell": {"a": 12.898, "b": 6.93, "c": 8.568, "beta": 126.88}, "sites": [["Sn", "4a", 0, 0.1336, 0], ["P", "4a", 0.0762, 0.3701, 0.6307], ["P", "4a", 0.2125, 0.3552, 0.4517], ["O", "4a", 0.0268, 0.1739, 0.6203], ["O", "4a", 0.1335, 0.1961, 0.3103], ["O", "4a", 0.1542, 0.4387, 0.8542], ["O", "4a", 0.1994, 0.3562, 0.6237], ["O", "4a", 0.3547, 0.3541, 0.5487], ["O", "4a", 0.4867, 0.0241, 0.4964]], "relaxed_in": "r²SCAN", "starting_structure": "a calculated one from the Open Quantum Materials Database"}, "values": {"mean_charges_e": {"Sn": 1.59, "P": 3.87, "O": -1.55}, "charges_of_unlike_sites_e": {"O1": -1.54, "O2": -1.53, "O3": -1.6, "O4": -1.6, "O5": -1.52, "O6": -1.53}, "mean_basin_volumes_Å3": {"Sn": 25.6, "P": 3.0, "O": 17.4}}, "ground_state": {"method": "r²SCAN", "program": "our DFT code", "energy_above_hull_meV_per_atom": 27, "magnetic_order": "none"}, "notes_on_the_results": {"notes": ["The basins leave out 11% of the cell, where the density is under 0.001 electrons per bohr³.", "The remaining notes are on the crystal's structure and ground state.", "Another structure of this formula, one from the Materials Project in space group Pbca, lies 12 meV per atom below the crystal."]}, "run_times": {"this_property": ["Our DFT code, r²SCAN single point with Bader charges (18 atoms, 135 k-points): 19 s on 16 vCPUs (AMD EPYC)."]}}